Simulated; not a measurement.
{"formula": "Ba6RhIn", "space_group": "C2/m", "property": "one free layer's structure and bands, and the energy to peel it off the crystal", "method": {"name": "r²SCAN+rVV10", "program": "dft", "known_error": "In our tests its exfoliation energies lay within the wide scatter of measurements for three crystals and 35% under the one measurement for a fourth, and of gapless layers only graphene has been compared, whose work function it put 0.3 eV too low."}, "notes": ["Energies are for each Å² that the layer has in the crystal.", "The layer's values leave out spin–orbit coupling.", "The crystal's spins or orbitals distort it. The bulk structure given here averages that out, but the layer keeps it, and its strain and contacts are counted from the distorted crystal.", "The layer was relaxed with about 14 Å of vacuum between its images, keeping its symmetry, and wasn't tested for distortions or unstable vibrations. Its cell is converged to about 0.3% by its stress, with any steps made between relaxations in fixed cells.", "The space group and the ground state are the bulk crystal's, as are the sizes of the errors in the later notes, though their warnings about the method hold for the layer too."], "caution": "Some of these results are doubtful; see the notes after them.", "values": {"exfoliation_energy_meV_per_Å2": 35.2, "exfoliation_energy_meV_per_atom": 281, "layer_band_gap_eV": 0.0, "layer_states_at_fermi_level_per_eV_per_atom": 1.04, "layer_work_function_eV": 2.21, "layer_magnetic_order": null, "layer_thickness_between_outermost_nuclei_Å": 4.18, "layer_strain_when_freed_percent": {"least": -6.0, "greatest": 2.7}, "layer_spacing_in_the_crystal_Å": 6.45, "shortest_contact_between_layers_Å": 4.24}, "structure": {"free_layer": {"layer_group_in_its_standard_setting": "p112/m", "cell": {"a": 7.336, "b": 8.774, "gamma": 106.83}, "columns": ["element", "x", "y", "height_Å"], "atoms": [["Ba", 0.2762, 0.1866, -2.092], ["Ba", 0.7238, 0.8134, -2.092], ["Ba", 0.1902, 0.736, 0.0], ["Ba", 0.8098, 0.264, 0.0], ["Ba", 0.2762, 0.1866, 2.092], ["Ba", 0.7238, 0.8134, 2.092], ["Rh", 0.0, 0.0, 0.0], ["In", 0.5, 0.5, 0.0]], "relaxed_in": "r²SCAN+rVV10"}, "bulk_crystal": {"cell": {"a": 8.542, "b": 12.912, "c": 7.735, "beta": 105.1}, "sites": [["Ba", "4i", 0.271, 0, 0.8102], ["Ba", "8j", 0.1766, 0.1623, 0.2554], ["Rh", "2a", 0, 0, 0], ["In", "2d", 0, 0.5, 0.5]], "relaxed_in": "r²SCAN+rVV10", "starting_structure": "a calculated one from the Alexandria database"}}, "ground_state": {"method": "r²SCAN+rVV10", "program": "dft", "energy_above_hull_meV_per_atom": 85, "magnetic_order": "antiferromagnetic"}, "notes_on_the_results": {"notes": ["Those differ slightly, which adds to the error of any difference between the runs, and can by itself fail a check.", "The crystal's moments died in the free layer, and its values are without them. But its runs passed through a lower state on the way, so it may well be magnetic, and no order is given.", "The shortest contact between the crystal's layers is Ba–Ba, which may be partly a chemical bond, unlike those in the van der Waals crystals of our tests.", "The remaining notes are on the crystal's structure and ground state.", "Only some starts reach its moments, and DFT often gives such a metal moments that the real one lacks, so this one's may not be real.", "In its magnetic order, a distortion strains the crystal by up to 1.6% and shifts atoms by up to 0.09 Å, which is averaged out in the structure that is given."]}, "run_times": {"this_property": ["r²SCAN+rVV10 single point, 12 runs (16 atoms, 308 k-points, spin-polarised): 4.3 to 70 min each on 16 vCPUs (AMD EPYC), summing to 4.3 h.", "r²SCAN+rVV10 single point, 4 runs (cell with vacuum): from 39 s (8 atoms, 56 k-points) to 20 min (16 atoms, 28 k-points, spin-polarised) on 16 vCPUs (AMD EPYC), summing to 46 min.", "r²SCAN+rVV10 single point (16 atoms, 28 k-points, spin-polarised, cell with vacuum): 8.7 min on 32 vCPUs (AMD EPYC).", "r²SCAN+rVV10 relaxation in a fixed cell, 8 runs (16 atoms, 28 k-points, cell with vacuum): from 2.2 min (2 steps) to 5.5 min (5 steps) on 16 vCPUs, summing to 30 min.", "r²SCAN+rVV10 single point with band energies (8 atoms, 56 k-points, bands at 108 k-points, cell with vacuum): 56 s on 16 vCPUs (AMD EPYC).", "Together these used 94 vCPU-hours."]}}